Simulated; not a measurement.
{"formula": "La6SnSb5", "space_group": "C2/m", "property": "Mössbauer parameters", "of": {"nucleus": "121Sb"}, "method": {"name": "r²SCAN+rVV10", "program": "dft", "known_error": "In our tests its isomer shifts missed 16 measured ones by 0.5 mm/s on average, and its quadrupole couplings missed 83 measured ones of various elements, three of them Sb's, by 10% in the median."}, "notes": ["The parameters are for atoms at rest. Velocities are for the γ ray of 37.13 keV. The coupling is eQVzz, for the ground level's tabulated quadrupole moment Q of −543 mb (Stone, IAEA, INDC(NDS)-0833, 2021). A site's number counts its element's sites in the structure's order.", "The isomer shift is against InSb, from the density at the nucleus by a straight line that is fitted to the measured shifts of 16 sites. In our tests that line put InSb itself at +0.47 mm/s, and not at zero. How well it ranks similar crystals hasn't been tested.", "Spin–orbit coupling is left out, which can move the gradients at and beside Sn and Sb. In our tests it moved some heavy elements' by next to nothing, and Bi's in Bi₂Se₃ by over half."], "caution": "Some of these results are doubtful; see the notes after them.", "structure": {"cell": {"a": 8.011, "b": 13.866, "c": 7.991, "beta": 109.6}, "sites": [["La", "4i", 0.2517, 0, 0.7491], ["La", "8j", 0.2491, 0.3323, 0.7501], ["Sn", "2a", 0, 0, 0], ["Sb", "2d", 0, 0.5, 0.5], ["Sb", "4g", 0, 0.3335, 0], ["Sb", "4h", 0, 0.1671, 0.5]], "relaxed_in": "r²SCAN+rVV10", "starting_structure": "a calculated one from the Alexandria database"}, "values": {"sites": {"Sb1": {"isomer_shift_mm_per_s": 0.91, "quadrupole_coupling_mm_per_s": 0.64, "Vzz_1e21_V_per_m2": -1.46, "asymmetry": 0.46, "Vzz_axis": "along b"}, "Sb2": {"isomer_shift_mm_per_s": 0.95, "quadrupole_coupling_mm_per_s": 0.19}, "Sb3": {"isomer_shift_mm_per_s": 0.91, "quadrupole_coupling_mm_per_s": 0.35}}, "mean_isomer_shift_mm_per_s": 0.92}, "ground_state": {"method": "r²SCAN+rVV10", "program": "dft", "energy_above_hull_meV_per_atom": 55, "magnetic_order": "none"}, "notes_on_the_results": {"notes": ["At Sb1, a coarser mesh of k-points changes the quadrupole coupling by 0.06 mm/s.", "At Sb2, a coarser mesh of k-points changes the quadrupole coupling by 0.06 mm/s.", "So its gradient, in 10²¹ V/m², isn't given as a value: Vzz = −0.43 at 52° to its shortest bond (to La) and η = 0.34.", "At Sb3, a coarser mesh of k-points changes the quadrupole coupling by 0.09 mm/s.", "So its gradient, in 10²¹ V/m², isn't given as a value: Vzz = −0.80 along a and η = 0.71.", "By Löwdin's projections, Sb1's valence shell holds 1.56 s and 3.87 p electrons, of which the p orbital along the axis of Vzz holds 1.30 electrons, and the two across it 1.28 each on average; Sb2's valence shell holds 1.55 s and 3.88 p electrons, of which the p orbital along the axis of Vzz holds 1.30 electrons, and the two across it 1.29 each on average; Sb3's valence shell holds 1.55 s and 3.87 p electrons, of which the p orbital along the axis of Vzz holds 1.30 electrons, and the two across it 1.29 each on average. These counts move charge from anions to cations, so they compare only between sites with like neighbours, and to about 0.03 electron. In our tests an imbalance of under 0.2 electron followed the gradient poorly. In a few test crystals an s electron was worth about −19 mm/s of shift, and a p electron +1."]}, "run_times": {"this_property": ["r²SCAN+rVV10 single point with electric field gradients, 2 runs (12 atoms): 28 s (252 k-points) and 39 s (8×8×8 k-mesh) on 16 vCPUs (AMD EPYC).", "r²SCAN+rVV10 single point (12 atoms, 252 k-points): 36 s on 16 vCPUs (AMD EPYC).", "Together these used 27 vCPU-minutes."]}}